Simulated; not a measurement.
{"formula": "La2TiRh3P4", "space_group": "P-4m2", "property": "plasma frequency and Fermi velocity", "method": {"name": "r²SCAN", "program": "The DFT code and BoltzTraP2 26.3.1", "known_error": "In our tests on 28 metals, its plasma frequencies missed the measured ones by 13% in the median and were mostly too high, most of all in the magnets Fe and FeSn, at 1.7 and 2.6 times the measured."}, "notes": ["BoltzTraP2 interpolated the bands from 1904 irreducible k-points. The sums over the Fermi surface are at 300 K, without spin–orbit coupling. The plasma frequency is Drude's, unscreened. All electrons are taken to have one mean free path λ, which isn't calculated. Correlations that make electrons heavier are left out."], "values": {"plasma_frequency_eV": 2.85, "rms_fermi_velocity_1e5_m_per_s": 5.48, "resistivity_times_mean_free_path_1e-16_ohm_m2": 37.8, "lowest_plasma_frequency_eV": 0.56, "highest_plasma_frequency_eV": 3.47, "resistivity_times_mean_free_path_along_best_axis_1e-16_ohm_m2": 25.8, "resistivity_times_mean_free_path_along_worst_axis_1e-16_ohm_m2": 577}, "structure": {"cell": {"a": 4.219, "c": 9.839}, "sites": [["La", "2g", 0, 0.5, 0.2672], ["Ti", "1a", 0, 0, 0], ["Rh", "1b", 0.5, 0.5, 0], ["Rh", "2g", 0, 0.5, 0.6052], ["P", "1c", 0.5, 0.5, 0.5], ["P", "1d", 0, 0, 0.5], ["P", "2g", 0, 0.5, 0.8617]], "relaxed_in": "r²SCAN", "starting_structure": "a calculated one from the Alexandria database"}, "ground_state": {"method": "r²SCAN", "program": "dft", "energy_above_hull_meV_per_atom": 88, "magnetic_order": "none"}, "notes_on_the_results": {"notes": ["The plasma frequency is 3.47 eV in the ab plane and 0.56 along c, with a root mean square of 2.85. On their own k-mesh, these sums have 0.18 states per eV and atom at the Fermi level.", "The resistivity times λ is 25.8 × 10⁻¹⁶ Ω m² in the ab plane and 577 along c, with a harmonic mean of 37.8."]}, "run_times": {"this_property": ["r²SCAN single point with band energies (10 atoms, 256 k-points, bands at 56 k-points): 31 s on 4 vCPUs (Intel Xeon).", "r²SCAN single point with band energies, 9 runs (10 atoms, 256 k-points): from 12 s (bands at 126 k-points) to 66 s (bands at 320 k-points) on 16 vCPUs, summing to 4.7 min.", "BoltzTraP2, band interpolation and Boltzmann transport, 5 runs (10 atoms, 7 bands): from 3 s (56 irreducible k-points) to 31 s (1,904 irreducible k-points) on 4 vCPUs, summing to 50 s.", "Together these used 80 vCPU-minutes."]}}